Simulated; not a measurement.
{"formula": "LiYCoF6", "space_group": "P4_2nm", "property": "orbital make-up of the electronic states", "method": {"name": "r²SCAN+U (U = 2.3 eV on Co), with Löwdin's projections of the states", "program": "our DFT code", "known_error": "In our tests on eleven compounds of Cr to Ni, VASP's U, which acts on other orbitals than our DFT code's, gave the d states 1 to 9 points more of the valence edge, in one made the lowest empty state another band's, and moved the d states' centre up by up to 0.4 eV and the anion's p down by up to 0.6 in the five where those were compared, while another choice of orbitals often changes a share by 10 to 60% of itself."}, "notes": ["Our DFT code projects the states on free atoms' orbitals, made orthogonal by Löwdin's method, and our own script averages over energy, so counts and shares are approximate.", "A shell's centre is the mean energy of the middle 80% of its filled states, over all its element's atoms, and its marks are the means around their 10% and 90% points. Its count includes its share of the bonds, so a formally empty shell has one too.", "What a shell has below the lowest energy that is counted, as in the 2s bands of N, O and F, is left out, so its count can be short.", "Energies are from the valence-band top, and states are counted down to −12 eV. A shell may have gaps between its marks, so its centre is a mean and needn't be a level. Weight in a distant band can pull a mark far out, and the centre too.", "The U lowers the filled states of the shell that it acts on and raises the empty ones, so these figures depend on its size.", "The shares of the highest filled and the lowest empty state are means over any states that are degenerate with them. Those within 0.3 eV can differ, since a flatter band nearby can outweigh that state.", "The rest of the states lies in shells that aren't named, such as most elements' outer s, or in no orbital, as between the atoms. Most metals' empty p shells aren't projected on, so their neighbours' counts and shares take in part of that weight.", "The d shell of Y is wide enough to take in part of the neighbours' states, so its weight in the filled states can be too high.", "The remaining notes are on the crystal's structure and ground state.", "In our tests on five chlorides and bromides, the gap in r²SCAN with a U was up to 1.5 eV too narrow. We have tested no fluoride, whose gap may be several eV too narrow.", "r²SCAN+U can choose the wrong magnetic order, or give one to a crystal that really has none."], "caution": "The crystal's structure or ground state is in some doubt; see the notes after the results.", "values": {"filled_shells": {"Y 4d": {"electrons_per_atom": 0.9, "centre_eV": -4.31, "lower_mark_eV": -5.4, "upper_mark_eV": -2.9}, "Co 3d": {"electrons_per_atom": 7.1, "centre_eV": -2.05, "lower_mark_eV": -5.2, "upper_mark_eV": -0.1}, "F 2p": {"electrons_per_atom": 5.7, "centre_eV": -3.66, "lower_mark_eV": -5.0, "upper_mark_eV": -2.5}}, "shares_within_0.3_eV_of_the_valence_band_top_percent": {"Co 3d": 88, "F 2p": 11, "the rest": 1}, "shares_within_0.3_eV_of_the_conduction_band_bottom_percent": {"Co 3d": 96, "F 2p": 3, "Y 4d": 1}, "shares_of_the_highest_filled_state_percent": {"Co 3d": 87, "F 2p": 12}, "shares_of_the_lowest_empty_state_percent": {"Co 3d": 96, "F 2p": 2, "Y 4d": 1}, "other_spins_edge_below_the_valence_band_top_eV": 0.87, "other_spins_edge_above_the_conduction_band_bottom_eV": 1.16, "top_and_bottom_have_opposite_spins": false}, "structure": {"cell": {"a": 4.859, "c": 9.687}, "sites": [["Li", "2a", 0, 0, 0], ["Y", "2a", 0, 0, 0.3365], ["Co", "2a", 0, 0, 0.6695], ["F", "4c", 0.1848, 0.1848, 0.8358], ["F", "4c", 0.2013, 0.2013, 0.5108], ["F", "4c", 0.2052, 0.2052, 0.165]], "relaxed_in": "r²SCAN+U (U = 2.3 eV on Co)", "starting_structure": "a calculated one from the Alexandria database"}, "ground_state": {"method": "r²SCAN+U", "program": "our DFT code", "energy_above_hull_meV_per_atom": 82, "magnetic_order": "ferromagnetic", "kind_of_order_is_decided_in_this_method": false}, "notes_on_the_results": {"notes": ["The remaining notes are on the crystal's structure and ground state.", "The magnetic order is undecided, since the lowest states are too close to rank with confidence.", "The electrons with a U may settle in several states, and this is the lowest that a search found in this cell."]}, "run_times": {"this_property": ["Our DFT code, r²SCAN+U single point with density of states (18 atoms, 75 k-points, 864-point k-mesh for the density of states, spin-polarised): 80 s on 16 vCPUs (Intel Xeon)."]}}